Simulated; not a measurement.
{"formula": "Cu2AlGeTe4", "space_group": "I-42m", "property": "plasma frequency and Fermi velocity", "method": {"name": "r²SCAN+rVV10", "program": "The DFT code and BoltzTraP2 26.3.1", "known_error": "In our tests on 28 metals, its plasma frequencies missed the measured ones by 13% in the median and were mostly too high, most of all in the magnets Fe and FeSn, at 1.7 and 2.6 times the measured."}, "notes": ["BoltzTraP2 interpolated the bands from 100 irreducible k-points. The sums over the Fermi surface are at 300 K, without spin–orbit coupling. The plasma frequency is Drude's, unscreened. All electrons are taken to have one mean free path λ, which isn't calculated. Correlations that make electrons heavier are left out."], "structure": {"cell": {"a": 6.08, "c": 12.052}, "sites": [["Cu", "4d", 0, 0.5, 0.25], ["Al", "2a", 0, 0, 0], ["Ge", "2b", 0, 0, 0.5], ["Te", "8i", 0.2394, 0.2394, 0.1352]], "relaxed_in": "r²SCAN+rVV10", "starting_structure": "a calculated one from the Alexandria database"}, "values": {"plasma_frequency_eV": 2.28, "rms_fermi_velocity_1e5_m_per_s": 4.16, "resistivity_times_mean_free_path_1e-16_ohm_m2": 40.5, "lowest_plasma_frequency_eV": 1.0, "highest_plasma_frequency_eV": 2.71, "resistivity_times_mean_free_path_along_best_axis_1e-16_ohm_m2": 29.3, "resistivity_times_mean_free_path_along_worst_axis_1e-16_ohm_m2": 168}, "ground_state": {"method": "r²SCAN+rVV10", "program": "dft", "energy_above_hull_meV_per_atom": 71, "magnetic_order": "none"}, "notes_on_the_results": {"notes": ["The plasma frequency is 2.71 eV in the ab plane and 1.00 along c, with a root mean square of 2.28. On their own k-mesh, these sums have 0.32 states per eV and atom at the Fermi level.", "The resistivity times λ is 29.3 × 10⁻¹⁶ Ω m² in the ab plane and 168 along c, with a harmonic mean of 40.5."]}, "run_times": {"this_property": ["r²SCAN+rVV10 single point with band energies (8 atoms, 200 k-points, bands at 46 k-points): 23 s on 4 vCPUs (AMD EPYC).", "r²SCAN+rVV10 single point with band energies, 2 runs (8 atoms, 200 k-points): 12 s (bands at 100 k-points) and 20 s (bands at 320 k-points) on 16 vCPUs (AMD EPYC).", "BoltzTraP2, band interpolation and Boltzmann transport, 2 runs (8 atoms, 3 bands): 3 s (46 irreducible k-points) and 3 s (100 irreducible k-points) on 4 vCPUs (AMD EPYC).", "Together these used 10 vCPU-minutes."]}}